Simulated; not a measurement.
{"formula": "TaCoNiRh", "space_group": "Pmmm", "property": "Bader charges", "method": {"name": "r²SCAN, with Bader's analysis of the density", "program": "our DFT code", "known_error": "In our tests on over 100 crystals, our DFT code's and VASP's mean charges of an element differed by 0.01 e in the median, and by about 0.3 e at most, in perchlorates, where our DFT code's match a calculation with all the electrons."}, "notes": ["A Bader charge is not an oxidation state: in a salt it's usually smaller, and in an alloy it also counts how the atoms share the space.", "Our own script averages the atoms' charges, and gives any maximum of the density on a bond between two like atoms of a non-metal or metalloid to those atoms.", "Electrons between the atoms, as in an electride, count as an atom's unless the density has a maximum there.", "The values leave out spin–orbit coupling.", "The remaining notes are on the crystal's structure and ground state.", "r²SCAN puts the magnetic metals Cr, Fe and Co too low in energy beside many of their compounds, so one that has been made can seem unstable, most of all where that element is among its competing phases.", "r²SCAN can give a metal moments that are too large, or that the real one lacks, and can choose the wrong order."], "values": {"mean_charges_e": {"Ta": 1.41, "Co": -0.23, "Ni": -0.35, "Rh": -0.83}, "mean_basin_volumes_Å3": {"Ta": 12.4, "Co": 11.6, "Ni": 11.7, "Rh": 15.7}}, "structure": {"cell": {"a": 3.662, "b": 3.723, "c": 3.771}, "sites": [["Ta", "1a", 0, 0, 0], ["Co", "1f", 0.5, 0.5, 0], ["Ni", "1g", 0, 0.5, 0.5], ["Rh", "1d", 0.5, 0, 0.5]], "relaxed_in": "r²SCAN", "starting_structure": "a calculated one from the Alexandria database"}, "ground_state": {"method": "r²SCAN", "program": "our DFT code", "energy_above_hull_meV_per_atom": 12, "magnetic_order": "ferromagnetic"}, "run_times": {"this_property": ["Our DFT code, r²SCAN single point with Bader charges (4 atoms, 4,056 k-points, spin-polarised): 50 s on 16 vCPUs (AMD EPYC)."]}}